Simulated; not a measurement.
{"formula": "MgHgTe2", "space_group": "P3m1", "property": "refractive index and optical absorption", "method": {"name": "r²SCAN+rVV10 by independent particles, moved to HSE06's gap, without excitons, local fields, phonons or spin–orbit coupling", "program": "dft", "known_error": "In our tests on 54 crystals with direct gaps over 1.2 eV, it missed the refractive index measured below the gap by 3% on average, while Abbe numbers were about a quarter too high, and absorption near the edge was often only half the measured."}, "notes": ["If p, d or f levels of Hg and Te form a band edge, spin–orbit coupling mixes them, which can shrink the spread between polarisations.", "The onsets share the error of HSE06's gap. In our tests on 150 semiconductors to which it gave 1 to 4 eV, HSE06 missed the measured gap by 0.3 eV on average, and was up to about 1 eV too narrow in ionic ones.", "The remaining notes are on the crystal's structure and ground state.", "Without spin–orbit coupling, a narrow gap in r²SCAN+rVV10 of a compound of Sb, Te, Hg or Tl can be too wide as well as too narrow.", "With spin–orbit coupling a gap in r²SCAN+rVV10 is usually too narrow, so it needn't be nearer the real one than the gap without."], "caution": "Some of these results are doubtful; see the notes after them.", "values": {"refractive_index_at_long_wavelengths": 3.23, "electronic_permittivity": 10.4, "refractive_index_at_589_nm": 4.37, "refractive_index_at_589_nm_by_polarisation": {"across c": 4.08, "along c": 4.91}, "birefringence_at_long_wavelengths": 0.35, "birefringence_at_589_nm": 0.82, "abbe_number": null, "onset_of_direct_absorption_at_1_per_μm_eV": 1.11, "onset_above_band_gap_eV": 0.07, "onset_of_direct_absorption_at_10_per_μm_eV": 1.98, "direct_absorption_at_589_nm_per_μm": 16, "efficiency_of_an_ideal_solar_cell_0.5_μm_thick_by_direct_absorption_percent": 29.5}, "structure": {"cell": {"a": 4.399, "c": 7.335}, "sites": [["Mg", "1a", 0, 0, 0], ["Hg", "1b", "1/3", "2/3", 0.4663], ["Te", "1b", "1/3", "2/3", 0.8374], ["Te", "1c", "2/3", "1/3", 0.2739]], "relaxed_in": "r²SCAN+rVV10", "starting_structure": "a calculated one from the Alexandria database"}, "ground_state": {"method": "r²SCAN+rVV10", "program": "dft", "energy_above_hull_meV_per_atom": 78, "magnetic_order": "none"}, "notes_on_the_results": {"notes": ["Every transition is moved up by 0.26 eV, which makes the least direct gap 1.04 eV, as in HSE06. That is also its band gap.", "The transition across r²SCAN+rVV10's least direct gap, at Γ, is allowed: its Kane energy 2|p|²/m is 5.58 eV, as a mean over polarisations (8.4 across c and 0.00 along c). That is summed over the 2 transitions within about 0.03 eV of the lowest.", "Some polarisation reaches 1 per μm at 1.08 eV, and at 1.20 eV all of them do, a spread of 0.12 eV. By axis, it is first reached at 1.08 eV across c and 1.20 eV along c.", "Up to 8 eV, the mean ε₂, smoothed by 0.1 eV, has peaks of 15 at 2.9 eV and 10 at 5.1 eV.", "Light of 589 nm lies above the direct gap, so the index there is the real part of a complex one, which we haven't tested and which can change fast with the wavelength. The mean index doesn't rise from 656 nm to 486, where it is 4.03 and 3.72, so it has no Abbe number.", "Sunlight (AM1.5G) offers 46.2 mA/cm² above the band gap of 1.04 eV, of which a film 500 nm thick on a mirror, with no reflection at its front, absorbs 43.0. With only the radiative loss of a perfect absorber with that gap, a film's efficiency would be 29.5%.", "Spin–orbit coupling, which is left out, narrows the least direct gap by 0.27 eV, and may move the onsets by as much.", "The remaining notes are on the crystal's structure and ground state.", "Another structure of this formula, one from Alexandria in space group R3m, lies 67 meV per atom below the crystal."]}, "run_times": {"this_property": ["HSE06 single point with band energies (4 atoms, 144 k-points, bands at 2 k-points): 22 s on 16 vCPUs (AMD EPYC).", "r²SCAN+rVV10 single point with independent-particle optics (4 atoms, 320 k-points, 54 bands, k·p interpolation between the k-points): 30 s on 4 vCPUs (AMD EPYC).", "r²SCAN+rVV10 single point with independent-particle optics (4 atoms, 320 k-points, 1 k-point for the optics, 8 empty bands): 13 s on 4 vCPUs (AMD EPYC).", "Together these used 8.7 vCPU-minutes."]}}